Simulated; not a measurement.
{"formula": "IrSbS", "space_group": "Pbca", "property": "point defect", "of": {"defect": "As on S's site"}, "method": {"name": "HSE06 supercell at one k-point, with the atoms held where r²SCAN left them after a search in PBEsol, and corrected for its size", "program": "VASP 6.6.1, with our DFT code for the band gap and the permittivities, our DFT code for the step to the valence-band top, and pydefect 0.10.1 for the correction", "known_error": "Only two deep acceptors' levels were checked, which were 0.06 and 0.13 eV deeper than measured. Any check of this hybrid's levels against measurement, here or in the notes, used r²SCAN's step from the supercell's highest filled level to the valence-band top. None was repeated with the hybrid's own step, which is used here. That step is calculated in our DFT code, and is taken to be the same in VASP."}, "notes": ["Charges from +1 to −1 were calculated, in a supercell of 96 atoms whose images lie 12.3 Å apart. There, at one mean-value k-point, away from Γ, VASP relaxed nine defect structures with PBEsol, and then, with r²SCAN, the best at each charge that the defect held. A relaxation stops, often at its first step in the second functional, once it is predicted to gain under 4 meV more in the first or 8 meV in the second, and that gain is counted. One that runs out of steps may have up to 50 meV left. The size correction (after Kumagai and Oba) uses a static permittivity of 17.3 to 19.3 by axis.", "Only the nearest neighbours are listed, so longer bonds may be left out.", "The remaining notes are on the crystal's structure and ground state.", "The gap in r²SCAN is typically 20 to 30% too narrow, by our tests."], "caution": "Some of these results are doubtful; see the notes after them.", "values": {"host_band_gap_eV": 2.08, "stable_charges": [1, 0, -1], "transition_levels": [{"charges": "+1/0", "above_valence_band_eV": 0.45, "below_conduction_band_eV": 1.63}, {"charges": "0/-1", "above_valence_band_eV": 0.48, "below_conduction_band_eV": 1.61}]}, "structure": {"cell": {"a": 6.074, "b": 6.159, "c": 12.189}, "sites": [["Ir", "8c", 0.0102, 0.1755, 0.1202], ["Sb", "8c", 0.118, 0.061, 0.3203], ["S", "8c", 0.1226, 0.6905, 0.5675]], "relaxed_in": "r²SCAN", "starting_structure": "a guess, made by putting other elements into another crystal's structure, and relaxing or resizing it with learned potentials"}, "ground_state": {"method": "r²SCAN", "program": "our DFT code", "energy_above_hull_meV_per_atom": 0, "magnetic_order": "none"}, "notes_on_the_results": {"notes": ["VASP then ran HSE06 on three of the defect's structures and on the perfect cell, with the atoms held. Those are the states that were stable in r²SCAN or might become so, and the hybrid hasn't tested any other charge. The valence-band top is the perfect cell's highest level, moved by HSE06's own step from its k-point to the true top, and the gap of 2.1 eV is HSE06's by our DFT code. These values leave out spin–orbit coupling, which hardly changes the ground state's gap. The step from the perfect cell's highest filled level to the valence-band top is 0.06 eV, by two HSE06 runs in our DFT code on r²SCAN's structures: the perfect supercell at its one k-point, and the crystal's own cell on a k-mesh. Having only one k-point shifts that level, usually downwards through the exact exchange, and counting the step from it cancels that error.", "As the Fermi level rises through the gap, the defect's charge goes from +1 to 0, then −1. (+1/0) lies 0.45 eV above the valence-band top and 1.63 eV below the conduction-band bottom. (0/−1) lies 0.48 eV above the valence-band top and 1.61 eV below the conduction-band bottom.", "Counting from the valence-band top, the study from r²SCAN's energies, in the same gap, has (+1/−1) at 0.65 eV. Not all of that study's levels are settled.", "At a charge of −1, it has 3 Ir at 2.47 Å and 1 Sb at 2.57 Å, where S had 3 Ir at 2.43 to 2.46 Å and 1 Sb at 2.52 Å. At a charge of 0, with one unpaired electron and 44% of the atoms' spin on two Ir and one As, it has 3 Ir at 2.43 to 2.49 Å and 1 Sb at 2.57 Å, where S had 3 Ir at 2.43 to 2.46 Å and 1 Sb at 2.52 Å. At a charge of +1, it has 3 Ir at 2.38 to 2.50 Å and 1 Sb at 2.57 Å, where S had 3 Ir at 2.43 to 2.46 Å and 1 Sb at 2.52 Å.", "The charge 0 is stable by only 0.01 eV, which is within this method's error, so it may not be stable at all.", "Another form of this crystal is 4 meV per atom lower, so this one may be unstable to a distortion that this supercell can't hold."]}, "run_times": {"this_property": ["Our DFT code, r²SCAN single point (24 atoms, 24 k-points): 16 s on 4 vCPUs (AMD EPYC).", "Our DFT code, HSE06 single point with band energies (24 atoms, 75 k-points, bands at 6 k-points): 7.0 min on 32 vCPUs (AMD EPYC).", "Our DFT code, r²SCAN single point with band energies (24 atoms, 75 k-points, bands at 4 k-points): 9 s on 16 vCPUs (AMD EPYC).", "Our DFT code, r²SCAN DFPT Γ-point phonons, permittivity and Born charges with their ground state (24 atoms, 48 k-points, further k-points of its own for the field's response): 2.7 min on 16 vCPUs (AMD EPYC).", "pydefect, finite-size charge corrections, 10 runs: 2 to 3 s each on 4 vCPUs, summing to 22 s.", "Our DFT code, HSE06 single point of the perfect supercell for the step to the valence-band top (96 atoms, 1 k-point): 66 s on 16 vCPUs (Intel Xeon).", "Our DFT code, HSE06 single point with band edges for the step to the valence-band top (24 atoms, 32 k-points): 59 s on 16 vCPUs (Intel Xeon).", "Its runs, timed or not, include those on the perfect crystal, and the semilocal search for the defect's structures."]}}